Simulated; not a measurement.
{"property": "capture of carriers at a defect's level", "host": "α-Al₂O₃", "formula": "Al2O3", "space_group": "R-3c", "defect": "La on a site of Al next to an interstitial O", "symbol": "La_Al–O_i", "level": "(+1/0)", "series": ["Capture at the levels of La_Al–O_i in α-Al₂O₃", "Capture at the (+1/0) level of La_Al in α-Al₂O₃, alone and with a neighbouring defect", "Capture at the (+1/0) level of O_i in α-Al₂O₃, alone and with a neighbouring defect"], "method": "Every value is calculated by DFT, and not measured, in our plane-wave PAW DFT code. Each is under its method's name: the screened hybrid HSE06; DD-r²SCAN, which is r²SCAN with a share of 1/ε∞ = 0.322 of unscreened exact exchange; the middle-range hybrid HISS; or plain r²SCAN, whose gap is too narrow. The cell has 190 sites, on r²SCAN's lattice, with one mean-value k-point and smooth cutoffs centred on 510 eV (HSE06 and HISS) and 540 eV (DD-r²SCAN and r²SCAN). Each charge's start came from a search of many sites, shapes and spins in r²SCAN and HSE06, on an earlier build. HSE06 relaxed those starts. To find two states that a downhill path joins, one charge's structure is then given the other charge and relaxed. Each method relaxed both states at those spins, and followed each along the line through the minima, with closed shells kept unpolarised. Lower electronic states were searched for at both minima's structures, and not at the other points. The points take a looser SCF tolerance than the default, which moved a test's energy by under 0.2 meV. Where the carrier leaves its orbital on the defect, the difference of the two curves is extended as a straight line. Levels have Kumagai and Oba's correction (Phys. Rev. B 89, 195205), and count from that method's own band edges. The ions beyond the cell are added, as a second vibration that a point charge displaces, to the relaxation energies, Huang–Rhys factors, light, barriers and cross-sections. Cross-sections follow Alkauskas, Yan and Van de Walle (Phys. Rev. B 90, 075202), on each method's anharmonic curves. All take HSE06's electron–phonon coupling with the bands within 26 meV of the edge, uncorrected for the cell's charge, and a point charge's Sommerfeld factor at HSE06's harmonic mean mass. That analysis is by our own code. There is no spin–orbit coupling, dispersion term, vibrational entropy or narrowing of the gap by vibrations.", "lab_check": {"result": "This kind missed most of the marks that were set before it was compared with measurements. Only its levels passed. The figures are HSE06's, mostly for Si, Ge and GaN, and no gate oxide or silicon nitride was checked.", "levels": "Passed in HSE06 and DD-r²SCAN, and missed in the other two. 55 of 57 were found, and missed by 0.13 eV on average (10% of the gap), and by up to 0.67. DD-r²SCAN's missed by 0.13, HISS's by 0.18 and r²SCAN's by 0.28. Differences within a host missed by 0.14 eV, which is 90% of their mean size, though those over 0.2 eV had the right sign in 93% of pairs. The only three in oxides (Ga₂O₃ and ZnO) were all about 0.4 eV too shallow (34 to 71% of their depth). HSE06's gaps of GaN and AlN are 8% too narrow, and the other hybrids' 5 to 16% too wide. Oxides' gaps may be further off.", "relaxation_energies": "Missed. 20 were too large by 0.17 eV on average (53% of the measured mean), as an offset and not a factor, and the other hybrids' were larger still. In GaN about 0.07 eV of that comes from how the measured ones are defined. Changes within a host were good to 28%, and those over 0.1 eV had the right sign in 96% of pairs. Ten phonon energies were 37% too low, largely as they leave out the ions beyond the cell.", "light": "Missed. All 16 energies were too low, by 0.45 eV on average (17%; DD-r²SCAN's missed by 12% and HISS's by 11%) and by up to 1.3 in ZnO, though changes over 0.2 eV within a host all had the right sign. Ten widths in GaN were within 11% on average, but their order was unreliable.", "cross_sections": "Missed badly. 30 of 44 got a value. The 16 that release under three times their relaxation energy were off by a median factor of 10, and by up to 10⁵. The other 14 were off by a median factor of about 6,000, and by up to 10¹⁰ or more, nearly all too low, as were all 7 at attractive centres.", "barriers": "Missed. The cross-sections' own had a value for only 11, which missed by 0.02 eV on average, or as much as their size. Of the 16 classical barriers on the curves, 8 were under 0.1 eV, and the rest were 0.12 to 2.3 eV. So a high barrier or a small cross-section here doesn't show that the real capture is slow."}, "known_error": "A random sample, of 69 levels of 25 defects, was repeated in HSE06 in a cell about twice as large, at one k-point. In gaps over 2 eV the levels moved by 0.3% of the gap on average, the relaxation energies by 1.5% of their mean and the barriers by 5% of theirs. In narrower gaps those were 1.3%, 7% and 27%, the last mostly in a few cases. Cross-sections typically moved under twofold, but at worst by over 10⁵ (in Ge). By the later, fuller set of those repeats, about one in nine distances between the minima, and one in seven Huang–Rhys factors, moved by 10% or more. Searching 26 crossings in all coordinates changed their barriers by about 20% of their mean, and lowered 5 by over 0.1 eV. In a small cell, VASP's HSE06 repeated 172 sums of the two relaxation energies to 0.3% of their mean in the wider gaps, and to 0.5% in the narrower. In one more it ended in another electronic state, and was 55% higher. A barrier that rests on an extended curve is rough. Searching 61 defects again, with three times the random moves, found a lower state at 7 of their 183 stable charges (4%).", "definitions": "Q is the mass-weighted distance along the straight line from the higher charge's minimum (x = 0) to the lower's (x = 1). A charge's relaxation energy is its energy at the other's structure above its own minimum. Its phonon energy is from the cell's curvature along Q about that minimum, and its Huang–Rhys factor counts the phonons in its relaxation. A barrier on the curves is the least classical energy at which the two states meet, with the carrier at its band's edge. Tunnelling or a crossing off the line can make a real activation energy far lower, and a repulsive centre's field adds to it. Marcus's is (released − λ)²/4λ, for the mean relaxation energy λ, where the two are within twofold. A capture is inverted if it releases more than the final charge's relaxation energy. Light's energies are vertical ones, between the level and that band's edge. They're given where they lie in the gap and both charges keep the carrier on the defect, and don't show that it glows. A width is at half height, for a Gaussian. It takes one vibration along the line for all those in the cell, and so is narrower than they would give wherever soft and stiff ones both take part. A cross-section is for direct capture by many phonons alone, into one final structure, and is the coefficient over √(3kT/m), with the density-of-states mass. It leaves out capture through excited or hydrogen-like states, other vibrations, Auger capture and light, so a real one can be far larger. The carrier is taken to be in its band, though many oxides trap holes by themselves. A host's atom between the sites, with an empty site beside it, has sometimes just swung aside by about 1 Å, with its bonds whole. A small v is a vacancy.", "band_gap_eV": {"HSE06": 8.11, "DD-r²SCAN": 10.15, "HISS": 9.45, "r²SCAN": 7.15}, "level_above_valence_band_eV": {"HSE06": 1.41, "DD-r²SCAN": 2.36, "HISS": 1.87, "r²SCAN": 0.78}, "distance_between_the_minima_u½Å": {"HSE06": 2.0, "DD-r²SCAN": 2.0, "HISS": 2.02, "r²SCAN": 1.73}, "longest_move_of_an_atom_Å": {"HSE06": 0.16, "DD-r²SCAN": 0.16, "HISS": 0.15, "r²SCAN": 0.15}, "part_of_each_relaxation_energy_from_ions_beyond_the_cell_eV": 0.39, "states": [{"charge": 1, "net_spin_μB": 1, "structure_in_HSE06": "One La lies 0.62 Å from a 6-fold site of Al, with 11 O at 2.12 to 3.04 Å. One O lies 0.84 Å from a 4-fold site of O, with 1 O at 1.30 Å, 1 Al at 1.79 Å and 1 La at 2.56 Å. Those two atoms are 2.56 Å apart. Of the host's other atoms, these have drawn apart: Al–O from 1.86 to 2.53 Å.", "relaxation_energy_eV": {"HSE06": 1.25, "DD-r²SCAN": 1.51, "HISS": 1.53, "r²SCAN": 0.86}, "phonon_energy_meV": {"HSE06": 46, "DD-r²SCAN": 51, "HISS": 51, "r²SCAN": 42}, "Huang_Rhys_factor": {"HSE06": 22.0, "DD-r²SCAN": 26.0, "HISS": 26.0, "r²SCAN": 15.0}}, {"charge": 0, "net_spin_μB": 0, "structure_in_HSE06": "One La lies 0.50 Å from a 6-fold site of Al, with 10 O at 2.15 to 2.93 Å. One O lies 0.85 Å from a 4-fold site of O, with 1 O at 1.40 Å, 1 Al at 1.73 Å and 1 La at 2.37 Å. Those two atoms are 2.37 Å apart. Of the host's other atoms, these have drawn apart: Al–O from 1.86 to 2.50 Å.", "relaxation_energy_eV": {"HSE06": 1.57, "DD-r²SCAN": 1.73, "HISS": 1.74, "r²SCAN": 1.27}, "phonon_energy_meV": {"HSE06": 50, "DD-r²SCAN": 53, "HISS": 52, "r²SCAN": 50}, "Huang_Rhys_factor": {"HSE06": 27.0, "DD-r²SCAN": 29.0, "HISS": 29.0, "r²SCAN": 21.0}}], "electron_capture": {"reaction": "La_Al–O_i(+1) + e⁻ → La_Al–O_i(0)", "centre": "attractive", "energy_released_eV": {"HSE06": 6.7, "DD-r²SCAN": 7.79, "HISS": 7.58, "r²SCAN": 6.37}, "barrier_on_the_curves_eV": {"HSE06": "over 2.5", "DD-r²SCAN": "over 2.5", "HISS": "over 2.5", "r²SCAN": "over 2.5"}, "Marcus's_barrier_eV": {"HSE06": "over 2.5", "DD-r²SCAN": "over 2.5", "HISS": "over 2.5", "r²SCAN": "over 2.5"}, "emitted_light_eV": {"HSE06": 5.13, "DD-r²SCAN": 6.06, "HISS": 5.83, "r²SCAN": 5.1}, "its_width_at_0_K_eV": {"HSE06": 0.76, "DD-r²SCAN": 0.8, "HISS": 0.8, "r²SCAN": 0.72}, "absorbed_light_that_frees_the_carrier_eV": {"HSE06": 7.95, "DD-r²SCAN": 9.3, "HISS": 9.11}, "doubts_on_the_cross_section": "In HSE06 the capture releases over three times its relaxation energy, where one vibration gives far too little, and other routes usually take over. An attractive centre often captures much faster through its hydrogen-like states.", "direct_multiphonon_cross_section_at_300_K_cm²": {"HSE06": "under 1e-24", "DD-r²SCAN": "under 1e-24", "HISS": "under 1e-24", "r²SCAN": "under 1e-24"}, "in_HSE06": {"coupling_eV_per_u½Å": 0.013, "coupling_taken_at": "La_Al–O_i(0)", "Sommerfeld_factor_at_300_K": 10.0}}, "hole_capture": {"reaction": "La_Al–O_i(0) + h⁺ → La_Al–O_i(+1)", "centre": "neutral", "energy_released_eV": {"HSE06": 1.41, "DD-r²SCAN": 2.36, "HISS": 1.87, "r²SCAN": 0.78}, "barrier_rests_on_an_extended_curve_in": "HSE06, DD-r²SCAN and HISS", "barrier_on_the_curves_eV": {"HSE06": 0.01, "HISS": 0.02, "r²SCAN": 0.0}, "Marcus's_barrier_eV": {"HSE06": 0.0, "DD-r²SCAN": 0.09, "HISS": 0.01, "r²SCAN": 0.02}, "emitted_light_eV": {"HSE06": 0.16, "DD-r²SCAN": 0.85, "HISS": 0.34}, "absorbed_light_that_frees_the_carrier_eV": {"HSE06": 2.99, "DD-r²SCAN": 4.09, "HISS": 3.61, "r²SCAN": 2.05}, "direct_multiphonon_cross_section_at_300_K_cm²": {"HSE06": 1.2e-14, "DD-r²SCAN": 6.7e-16, "HISS": 7.8e-15, "r²SCAN": 1.2e-14}, "its_range_among_the_hybrids_in_decades": 1.3, "in_HSE06": {"coupling_eV_per_u½Å": 0.035, "coupling_taken_at": "La_Al–O_i(+1)", "Sommerfeld_factor_at_300_K": 1.0, "coefficient_at_300_K_cm³_per_s": 9.6e-08, "cross_section_cm²": {"150 K": 1.7e-14, "450 K": 9.7e-15}, "its_activation_energy_near_300_K_eV": -0.01}}, "agreement_between_methods": {"the_level_lies": {"in the gap's lower half": "HSE06, DD-r²SCAN, HISS and r²SCAN"}, "the_lower_barrier_on_the_curves_is": {"the hole's": "HSE06, DD-r²SCAN, HISS and r²SCAN"}, "the_electron's_capture_is": {"inverted": "HSE06, DD-r²SCAN, HISS and r²SCAN"}, "the_hole's_capture_is": {"inverted": "HSE06, DD-r²SCAN and HISS", "not inverted": "r²SCAN"}, "range_of_λ_among_the_hybrids_as_percent_of_its_mean": 14}, "atoms_in_HSE06": {"orbital_that_takes_the_carrier": "By Löwdin's projections at x = 0.5 and one k-point, which can make like atoms differ, it has 45% on O1 (mostly p), 24% on O2 (mostly p), 8% on O6 (mostly p) and 7% on O8 (mostly p), and 1% on the half of the atoms that is furthest from the defect.", "bonds_and_near_distances_that_change_most_Å_from_+1_to_0": ["La1–O1 2.563 → 2.370", "O10–La1 2.804 → 2.934", "O9–La1 2.762 → 2.885", "Al2–O2 2.092 → 1.972", "O2–La1 2.612 → 2.498", "O2–O1 1.304 → 1.404"], "columns": "atom | place at x = 0, in Å from the defect's middle | move to x = 1, in Å | moments at x = 0 and 1, in μB | Bader charges likewise", "nearest_atoms": ["La1 | -0.77 -0.63 0.80 | 0.02 0.04 -0.11 | 0.00 0.00 | 2.11 2.12", "O1 | 0.77 0.63 -0.80 | -0.01 -0.16 0.02 | 0.46 0.00 | -0.45 -0.81", "O2 | -0.41 0.93 -1.26 | -0.07 -0.03 -0.03 | 0.30 0.00 | -0.62 -0.91", "Al1 | 1.94 0.72 -2.16 | -0.05 0.03 0.09 | 0.01 0.00 | 2.58 2.59", "O3 | -1.88 -2.42 1.04 | 0.01 0.03 0.00 | 0.00 0.00 | -1.62 -1.64", "O4 | -1.71 1.28 1.10 | -0.01 0.00 0.00 | 0.00 0.00 | -1.63 -1.64", "O5 | 1.37 -0.75 1.07 | 0.01 -0.03 0.05 | 0.02 0.00 | -1.62 -1.64", "O6 | 2.44 2.23 -1.17 | 0.03 0.04 0.00 | 0.08 0.00 | -1.66 -1.72", "O7 | 2.71 -0.68 -1.20 | 0.02 -0.01 0.02 | 0.00 0.00 | -1.71 -1.72", "O8 | -2.26 -0.68 -1.23 | -0.07 -0.05 -0.02 | 0.05 0.00 | -1.64 -1.67", "Al2 | -0.79 -0.70 -2.51 | 0.01 0.04 0.06 | 0.01 0.00 | 2.59 2.59", "O9 | -2.33 -0.54 3.08 | -0.01 0.01 0.02 | 0.00 0.00 | -1.70 -1.71", "O10 | -0.01 -2.08 3.09 | 0.00 -0.01 0.03 | 0.00 0.00 | -1.71 -1.71"]}, "curves_in_HSE06": {"columns": "x | Q in u½Å | the cell's energy in eV above its own minimum, of La_Al–O_i(+1) | of La_Al–O_i(0). Brackets mark a point that the curve leaves out, as one charge's electrons are changing their state there or before it, and a dash one that wasn't obtained.", "points": ["-1.53 | -3.05 | 2.604 | 7.463", "-1.13 | -2.26 | 1.406 | 5.326", "-0.75 | -1.50 | 0.608 | 3.604", "-0.38 | -0.75 | 0.149 | 2.232", "0.00 | 0.00 | 0.000 | 1.180", "0.25 | 0.50 | 0.063 | 0.665", "0.50 | 1.00 | 0.243 | 0.296", "0.75 | 1.50 | 0.522 | 0.074", "1.00 | 2.00 | 0.859 | 0.000", "1.34 | 2.68 | (1.288) | 0.141", "1.71 | 3.41 | – | 0.603", "2.08 | 4.15 | – | 1.404", "2.46 | 4.92 | – | 2.604"]}, "host_crystal": {"primitive_cell_Å": ["-4.7596 0.0000 0.0000", "2.3798 -4.1219 0.0000", "-2.3798 1.3740 4.3321"], "supercell_matrix": [[-2, -3, -1], [0, 2, -1], [3, 0, -1]], "nearest_image_Å": 12.7, "means_over_directions_in_r²SCAN": {"optical_permittivity": 3.1, "static_permittivity": 10.1, "mean_longitudinal_optical_phonon_meV": 108}, "masses_of_one_band_and_valley_in_HSE06": {"electron": {"density_of_states": 0.38, "harmonic_mean": 0.38}, "hole": {"density_of_states": 2.1, "harmonic_mean": 0.9}}}, "run_times": ["HSE06 relaxation and search for lower electronic states in our DFT code, 3 runs (191 atoms): 21 to 36 s each on one H100.", "HSE06 in our DFT code: both charges' relaxations, the points of both curves, and the searches for lower electronic states (191 atoms): 176 s on one H100.", "HSE06 relaxation of the perfect supercell, and band edges in the primitive cell, in our DFT code (190 atoms): 22 s on one H200.", "HSE06 electron–phonon couplings with the band edges in our DFT code (191 atoms): 144 s on one H100.", "DD-r²SCAN in our DFT code: both charges' relaxations, the points of both curves, and the searches for lower electronic states (191 atoms): 199 s on one H100.", "DD-r²SCAN relaxation of the perfect supercell, and band edges in the primitive cell, in our DFT code (190 atoms): 14 s on one H200.", "HISS in our DFT code: both charges' relaxations, the points of both curves, and the searches for lower electronic states (191 atoms): 192 s on one H100.", "HISS relaxation of the perfect supercell, and band edges in the primitive cell, in our DFT code (190 atoms): 28 s on one H200.", "r²SCAN in our DFT code: both charges' relaxations, the points of both curves, and the searches for lower electronic states (191 atoms): 761 s on 32 vCPUs (AMD EPYC 9755).", "r²SCAN relaxation of the perfect supercell, and band edges in the primitive cell, in our DFT code (190 atoms): 12 s on 32 vCPUs (AMD EPYC)."]}